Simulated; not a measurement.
{"formula": "CsHoSiS4", "space_group": "P2_12_12_1", "property": "lattice thermal conductivity", "of": {"temperature_K": 300}, "method": {"name": "the phonons' Boltzmann equation with three-phonon, four-phonon and isotope scattering, and wave-like tunnelling between branches, on forces from r²SCAN+rVV10", "program": "Our DFT code, phono3py 4.13 and FourPhonon 1.3, with our own scripts for the force constants", "known_error": "In our test of r²SCAN near 300 K on 44 crystals that are bonded in three dimensions, it lay typically 13% above single crystals' measured values and 50% above polycrystals', and one in ten was off by a factor of 2."}, "notes": ["The conductivity is a mean over directions, for the perfect lattice as it is at 0 K, whether or not that survives to this temperature.", "The force constants were fitted to the forces in 70 randomly displaced supercells, with Born charges found by perturbation theory in our DFT code with r²SCAN.", "The strongest bonds set the cubic forces' share, which says little of a loosely held atom.", "The carriers' medians are weighted by the heat that each mode carries, and that of the free path needn't be the product of the other two. These medians follow whichever modes still carry the heat, so more scattering can raise them.", "The carriers' speed along a direction is only its part that way, and the figures that name no direction are of the mean.", "Branches are counted from the lowest at each wavevector.", "The phonons' mesh has 189 wavevectors, and a listed mode's share of the heat is that of all its equivalent wavevectors together. The modes nearest Γ also stand for the longer waves that the mesh misses, so their shares, and those of the lowest frequencies, depend on the mesh.", "Tunnelling between branches is in the conductivity, and is left out of the shares of the heat and of the medians.", "The 4f levels of Ho, which scatter phonons and hold heat in a real crystal, are left out.", "Wavevectors q are in the reciprocal axes of the conventional cell.", "Our tests of these vibrations against measurement had no crystal with a partly filled 4f shell in the core.", "The remaining notes are on the crystal's structure and ground state.", "Ho is calculated as trivalent, with its 4f electrons held in the core, so their moment and levels are left out. Its PAW file is pslibrary's, regenerated with an added f projector that was set by agreement with VASP.", "The gap in r²SCAN+rVV10 is usually too narrow, but the 4f levels that are left out, above all Pr's and Tb's, can really lie inside a wide gap, and make the real one narrower still."], "caution": "Some of these results are doubtful; see the notes after them.", "values": {"conductivity_W_per_m_K": 1.0, "conductivity_by_axis_W_per_m_K": {"a": 1.0, "b": 1.6, "c": 0.5}, "isotopically_pure_conductivity_W_per_m_K": 1.0, "conductivity_in_100_nm_grains_W_per_m_K": 0.86, "conductivity_by_axis_within_one_100_nm_grain_W_per_m_K": {"a": 0.85, "b": 1.3, "c": 0.39}, "frequency_below_which_heat_is_carried_in_100_nm_grains_cm-1": {"50%": 44, "90%": 149}, "percent_of_heat_by_the_lowest_three_branches_in_100_nm_grains": 27, "lattice_thermal_diffusivity_mm2_per_s": 0.74, "isochoric_heat_capacity_MJ_per_m3_K": 1.4, "heat_carriers": {"median_free_path_nm": 13, "median_speed_km_per_s": 1.6, "median_lifetime_ps": 8.6, "percent_of_heat_capacity_that_carries_half_the_heat": 1.6}, "heat_carriers_along_the_best_direction": {"median_speed_km_per_s": 1.2, "median_lifetime_ps": 8.3, "percent_of_heat_capacity_that_carries_half_the_heat": 1.4}, "heat_carriers_along_the_worst_direction": {"median_speed_km_per_s": 1.1, "median_lifetime_ps": 14, "percent_of_heat_capacity_that_carries_half_the_heat": 0.23}, "frequency_below_which_heat_is_carried_cm-1": {"50%": 40, "90%": 121}, "percent_of_heat_by_frequency_cm-1": {"0 to 25": 28, "25 to 50": 38, "50 to 75": 21, "75 to 100": 3, "100 to 125": 1, "125 to 150": 2, "150 to 175": 1, "175 to 200": 2, "200 to 225": 1, "over 225": 5}, "percent_of_heat_by_branch": {"1": 14, "2": 14, "3": 6, "4": 7, "5": 12, "6": 7, "7 to 84": 40}, "modes_that_carry_the_most_heat": [{"branch": 1, "at": "q = (0, 1/7, 0)", "equivalent_wavevectors": 2, "frequency_cm-1": 13, "speed_km_per_s": 1.9, "lifetime_ps": 50, "percent_of_heat": 2.7}, {"branch": 2, "at": "q = (1/9, 0, 0)", "equivalent_wavevectors": 2, "frequency_cm-1": 12, "speed_km_per_s": 2.0, "lifetime_ps": 60, "percent_of_heat": 2.5}, {"branch": 5, "at": "q = (1/9, 1/7, 1/3)", "equivalent_wavevectors": 8, "frequency_cm-1": 36, "speed_km_per_s": 2.4, "lifetime_ps": 11, "percent_of_heat": 2.4}, {"branch": 1, "at": "q = (1/9, 0, 1/3)", "equivalent_wavevectors": 4, "frequency_cm-1": 16, "speed_km_per_s": 1.8, "lifetime_ps": 31, "percent_of_heat": 2.1}, {"branch": 2, "at": "q = (1/9, 1/7, 1/3)", "equivalent_wavevectors": 8, "frequency_cm-1": 24, "speed_km_per_s": 1.9, "lifetime_ps": 14, "percent_of_heat": 2.0}, {"branch": 2, "at": "q = (0, 0, 1/3)", "equivalent_wavevectors": 2, "frequency_cm-1": 11, "speed_km_per_s": 1.6, "lifetime_ps": 62, "percent_of_heat": 1.9}, {"branch": 2, "at": "q = (1/9, 0, 1/3)", "equivalent_wavevectors": 4, "frequency_cm-1": 19, "speed_km_per_s": 1.9, "lifetime_ps": 26, "percent_of_heat": 1.9}, {"branch": 1, "at": "q = (1/9, 1/7, 0)", "equivalent_wavevectors": 4, "frequency_cm-1": 16, "speed_km_per_s": 1.9, "lifetime_ps": 22, "percent_of_heat": 1.7}], "heat_capacity_weighted_anharmonic_linewidth_percent_of_frequency": 2.1, "cubic_forces_at_classical_thermal_displacements_percent_of_harmonic": 17, "four_phonon_percent_of_heat_carrying_phonons_scattering": 10, "tunnelling_percent_of_conductivity": 10}, "structure": {"cell": {"a": 6.283, "b": 6.644, "c": 17.547}, "sites": [["Cs", "4a", -0.0002, 0.0101, 0.0311], ["Ho", "4a", 0.2076, 0.5183, 0.7281], ["Si", "4a", 0.2099, 0.0202, 0.3328], ["S", "4a", 0.0564, 0.5154, 0.0952], ["S", "4a", 0.0648, 0.7469, 0.8533], ["S", "4a", 0.1029, 0.246, 0.8443], ["S", "4a", 0.1072, 0.0756, 0.2198]], "relaxed_in": "r²SCAN+rVV10", "starting_structure": "a measured one from the Crystallography Open Database"}, "ground_state": {"method": "r²SCAN+rVV10", "program": "our DFT code", "energy_above_hull_meV_per_atom": 0, "magnetic_order_without_4f_moments": "none"}, "notes_on_the_results": {"notes": ["The conductivity would be 12% higher without four-phonon scattering, and 2% lower in the relaxation-time approximation.", "Our own correction for the longest sound waves, which phono3py's mesh samples poorly, gives 11% of the conductivity.", "The grains' walls are taken to scatter every phonon. The conductivity in grains includes 0.11 W/(m K) of tunnelling, which was calculated again with the walls' scattering added to the modes' widths. The values by axis within one grain include tunnelling.", "Tunnelling isn't calculated again for the mean values without four-phonon scattering and with one isotope of each element, but is held at 0.11 W/(m K).", "By the fitted force constants, the lowest optical mode at Γ is 19 cm⁻¹, moving the atoms mostly along a, with 52% of its kinetic energy on Ho and 38% on S; and the lowest mode of the waves that double the cell, at q = (0, 0, 1/2), is 12 cm⁻¹, moving the atoms mostly along a, with 40% of its kinetic energy on Ho, 30% on S and 24% on Cs. Under 40 cm⁻¹ the fit can be off by tens of cm⁻¹, and can hide a weak instability. A mode can be low because its atoms are heavy, so these shares needn't show which atom is held most loosely.", "A separate calculation of its harmonic spectrum, by frozen waves, found no imaginary mode at its own wavevectors.", "The remaining notes are on the crystal's structure and ground state.", "An estimate puts this formula's other structure higher. It rests on a stored DFT result in our DFT code's r²SCAN, shifted by a fit to the scale of our DFT code's r²SCAN+rVV10. Only the shift depends on a structure that a learned potential relaxed."]}, "run_times": {"this_property": ["Drawing of randomly displaced supercells: 3 s on 4 vCPUs (AMD EPYC).", "Our DFT code, r²SCAN+rVV10 single point, 74 runs: from 11 s (84 atoms, 3 k-points) to 77 s (140 atoms, 8 k-points) on 16 vCPUs (AMD EPYC), summing to 36 min.", "Our DFT code, r²SCAN DFPT permittivity and Born charges with their ground state (28 atoms, 12 k-points, 72-point k-mesh for the field's response in a reduced basis): 4.2 min on 16 vCPUs (AMD EPYC).", "phono3py and FourPhonon, phonon Boltzmann transport with three-phonon scattering and randomly sampled four-phonon processes, after a fit of force constants to given forces (28 atoms, 189 three-phonon q-points): 11 min on 16 vCPUs (AMD EPYC).", "Together these used 14 vCPU-hours."]}}